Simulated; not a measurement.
{"formula": "Y3Al", "space_group": "Pmmn", "property": "Bader charges", "method": {"name": "r²SCAN, with Bader's analysis of the density", "program": "our DFT code", "known_error": "In our tests on over 100 crystals, our DFT code's and VASP's mean charges of an element differed by 0.01 e in the median, and by about 0.3 e at most, in perchlorates, where our DFT code's match a calculation with all the electrons."}, "notes": ["Sites are numbered by element in the order of the structure's list, and are given only where an element's atoms differ by 0.05 e or more.", "A Bader charge is not an oxidation state: in a salt it's usually smaller, and in an alloy it also counts how the atoms share the space.", "Our own script averages the atoms' charges, and gives any maximum of the density on a bond between two like atoms of a non-metal or metalloid to those atoms.", "Electrons between the atoms, as in an electride, count as an atom's unless the density has a maximum there."], "values": {"mean_charges_e": {"Y": 0.75, "Al": -2.26}, "charges_of_unlike_sites_e": {"Y1": 0.65, "Y2": 0.81}, "mean_basin_volumes_Å3": {"Y": 23.6, "Al": 39.4}}, "structure": {"origin_choice": 2, "cell": {"a": 5.317, "b": 6.656, "c": 6.22}, "sites": [["Y", "2a", 0.25, 0.25, 0.1213], ["Y", "4e", 0.25, 0.0062, 0.6567], ["Al", "2b", 0.25, 0.75, 0.1674]], "relaxed_in": "r²SCAN", "starting_structure": "a calculated one from the Alexandria database"}, "ground_state": {"method": "r²SCAN", "program": "our DFT code", "energy_above_hull_meV_per_atom": 70, "magnetic_order": "none"}, "notes_on_the_results": {"notes": ["The remaining notes are on the crystal's structure and ground state.", "Another structure of this formula, one from Alexandria in space group Immm, lies 36 meV per atom below the crystal."]}, "run_times": {"this_property": ["Our DFT code, r²SCAN single point with Bader charges (8 atoms, 420 k-points): 25 s on 4 vCPUs (Intel Xeon)."]}}